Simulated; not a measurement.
{"formula": "CaPt5P2", "space_group": "Immm", "property": "orbital make-up of the electronic states", "method": {"name": "r²SCAN, with Löwdin's projections of the states", "program": "our DFT code", "known_error": "In our tests on 61 crystals, our DFT code and VASP agreed within 0.05 eV on a centre and 1 point on a share nine times in ten, but another choice of orbitals often changes a share by 10 to 60% of itself, and typically moves a centre by 0.1 eV, or by 0.3 for an early metal's d and 0.7 for a metal's p."}, "notes": ["Our DFT code projects the states on free atoms' orbitals, made orthogonal by Löwdin's method, and our own script averages over energy, so counts and shares are approximate.", "A shell's centre is the mean energy of the middle 80% of its filled states, over all its element's atoms, and its marks are the means around their 10% and 90% points. Its count includes its share of the bonds, so a formally empty shell has one too.", "Energies are from the Fermi level, and states are counted down to −12 eV, or −17 for P 3p. A shell may have gaps between its marks, so its centre is a mean and needn't be a level. Weight in a distant band can pull a mark far out, and the centre too.", "Densities of states are of both spins, and are converged to about 5%, except beside narrow peaks and in dips. Those at the Fermi level are averaged over about 0.1 eV, so beside a steep edge they take in its tail.", "The rest of the states lies in shells that aren't named, such as most elements' outer s, or in no orbital, as between the atoms. Most metals' empty p shells aren't projected on, so their neighbours' counts and shares take in part of that weight.", "The empty d shell of Ca is projected on for the shares, and not for the counts.", "The d shell of Ca is wide enough to take in part of the neighbours' states, so its weight at the Fermi level can be too high.", "These states are calculated without spin–orbit coupling, which would split Pt 5d."], "values": {"filled_shells": {"Pt 5d": {"electrons_per_atom": 8.9, "centre_eV": -3.89, "lower_mark_eV": -6.5, "upper_mark_eV": -1.6}, "P 3p": {"electrons_per_atom": 3.6, "centre_eV": -5.91, "lower_mark_eV": -8.2, "upper_mark_eV": -1.2}}, "states_at_the_fermi_level_per_eV_per_atom": 0.55, "mean_states_per_eV_per_atom_in_ranges_from_the_fermi_level": {"−1.5 to 0 eV": 0.44, "−0.3 to 0 eV": 0.57, "0 to 0.3 eV": 0.53, "0 to 1.5 eV": 0.4}, "shares_at_the_fermi_level_percent": {"Pt 5d": 62, "P 3p": 21, "Ca 3d": 4, "the rest": 13}, "states_at_the_fermi_level_per_eV_per_atom_of_its_element": {"Ca 3d": 0.2, "Pt 5d": 0.55, "P 3p": 0.45}}, "structure": {"cell": {"a": 4.073, "b": 6.916, "c": 9.42}, "sites": [["Ca", "2a", 0, 0, 0], ["Pt", "2d", 0.5, 0, 0.5], ["Pt", "8l", 0, 0.2068, 0.3511], ["P", "4j", 0.5, 0, 0.2515]], "relaxed_in": "r²SCAN", "starting_structure": "a calculated one from the Alexandria database"}, "ground_state": {"method": "r²SCAN", "program": "our DFT code", "energy_above_hull_meV_per_atom": 94, "magnetic_order": "none"}, "notes_on_the_results": {"notes": ["Within 1.5 eV of the Fermi level the density of states, per eV and atom and averaged over about 0.1 eV, is highest (0.63) at −0.10 eV. Within 1.5 eV of the Fermi level it is lowest (0.28) at the upper end of that range."]}, "run_times": {"this_property": ["Our DFT code, r²SCAN single point with density of states, 2 runs (8 atoms, 10×10×10 k-mesh, 19×19×19 k-mesh for the density of states): 36 to 99 s each on 16 vCPUs.", "Of these, the runs added for the analysis of the shells (methods run: r²SCAN) used 9.6 vCPU-minutes.", "Of these, the runs added for the analysis of the Fermi level (methods run: r²SCAN) used 26 vCPU-minutes.", "A calculation may also rest on runs that weren't added for it."]}}